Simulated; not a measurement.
{"property": "formation energy and charge levels of a defect in a 2D semiconductor or insulator", "host": "monolayer WTe₂ (2H)", "formula": "WTe2", "defect": "an adatom of Bi", "symbol": "Bi_ad", "series": ["Adatoms on monolayer WTe₂, with what is put in changing", "Monolayers with Bi as an adatom, with the host changing"], "method": "Plane-wave PAW DFT in our DFT code, on a free-standing monolayer that repeats only in its plane, with no symmetry and no vibrations. r²SCAN+rVV10 made 114 rough relaxations in a cell of 36 sites at one k-point, from different sites, remade bonds, random moves and net spins, and from the lowest neutral shapes among 120 relaxations in a learned potential. The search had no starts from the learned potential PET-MAD. In 3,051 other cases its starts gave a neutral form over 0.1 eV (4% of a typical gap) below the other first starts' in 1.0%, and such a form of another defect in 2.4%. That test covered only neutral states. r²SCAN+rVV10 relaxed the lowest few at each charge in the main cell of 108 sites at Γ, and HSE06, which has no dispersion here, relaxed the lowest few of those, and each charge's shape at the next. r²SCAN+rVV10 also tried HSE06's lowest. rev-vdW-DF2 relaxed only r²SCAN+rVV10's lowest, or failing that HSE06's. Each of these three functionals has its own lattice, which is held. Forces were brought under 0.025 eV/Å. The charges from −2 to +2 were tried. The screened hybrid is a single point on HSE06's structure. It is r²SCAN with a share of exact exchange that follows the sheet's calculated screening, from 5% at short range to 100% at long range. Spin–orbit coupling is only in the values that name it, which are single points with any moment along the normal. Each listed charge's lowest state in the main cell was tested by our DFT code's search for lower electronic states. A charged cell is corrected to a lone defect by our own form of the dielectric-slab correction (after Komsa and others, Phys. Rev. X 4, 031044), with r²SCAN+rVV10's static polarisabilities and the far atoms' potentials.", "lab_check_and_known_error": "This kind missed its lab check for levels, sites and ionisation energies, and passed it for the type of doping. The levels were measured by tunnelling in Mo and W dichalcogenides on substrates, while these sheets are free, and are themselves uncertain by 0.1 to 0.35 eV. With spin–orbit shifts added, HSE06's one-electron levels missed 21 measured depths by 0.30 eV on average (14% of the gap, against a mark of 10%), mostly by being shallower, and ordered 87% of clearly different pairs rightly. Its charge transition levels missed 12 by 0.29 eV (15%), the screened hybrid's by 0.27 (14%), and both ordered only 55% rightly. HSE06 had the measured type of doping in 24 of 26 cases, and the site, shape or spin in 10 of 14, some of them measured on thicker crystals, and two hosts' ionisation energies missed by 3% on average. Before doubtful measurements were set aside those were 25 of 29, 10 of 15 and, for three hosts, 6%. No formation energy was checked against a measurement. In r²SCAN+rVV10, and mostly in Mo and W dichalcogenides, a cell about twice as large moved formation energies and levels by 0.02 eV on average (under 1% of the mean energy or gap), though a shallow carrier's can move by 0.2. In that functional VASP repeated 49 formation energies to 0.02 eV on average (0.7% of their mean size), and 99 levels to under 0.01 eV (0.3% of the gap). In 59 cases from across this kind, a search with three times the starts found an HSE06 state that was over 0.1 eV lower (4% of a typical gap) at 10 of 195 charges, by up to 0.85 eV, though at none in a Mo or W dichalcogenide.", "definitions": "A defect counts as named while its guests stay near their sites and no other atom leaves its own by most of a bond. Other defects of the same atoms, such as swaps, weren't searched in full. Charge transition levels are thermodynamic, between the lowest shapes and spins found at each charge, and include the weakly screened energy of charging a sheet in vacuum. Of the band gaps, only the screened hybrid's and G₀W₀'s have that energy too, so a level just beyond another method's edge (a negative depth) can be inside a free sheet's gap. The screened hybrid's depths can be a few tenths of an eV too large, as its gap is mostly wider than G₀W₀'s and lacks spin–orbit coupling. A substrate or a dielectric would narrow the gap, and make donors and acceptors shallower. A carrier spreads over the cell if its mean weight on the outer half of the atoms is over 60% of that on all. A charge that is only such a carrier isn't counted, and a method that doesn't hold a charge has no value for its levels. A defect that is positive at mid-gap acts as a donor, and one that is negative as an acceptor, while a neutral one may still be a deep trap. There two charges are given where a level lies within 0.1 eV, and a neutral defect's spread carrier counts as given up. The screening length is 2π times the in-plane polarisability. One-electron levels are Kohn–Sham eigenvalues above that method's valence band, aligned by the far atoms with no charge correction. They're among the ten bands on either side of the last filled one, less those that spread over the cell. Without spin or spin–orbit coupling each holds two electrons. HSE06's solid reservoirs have r²SCAN+rVV10's cells, which are scaled to its own minimum unless they hold layers, chains or molecules. In a limit that is rich in one of the host's elements, the monolayer sets the other's, and no further compound is considered. A method in which the monolayer is unstable against its elements has no such limits. Heights count from the bent sheet, and nearest atoms are in Å from the defect's middle, with z along the normal. Moments are Hirshfeld's. A small v is a vacancy.", "notes": ["This semiconducting 2H form of WTe₂ is metastable. In r²SCAN+rVV10 the 1T′ monolayer is 0.12 eV lower for each formula unit.", "Bi_ad(+1) ended with other moments in r²SCAN+rVV10 with spin–orbit coupling than it started with.", "Bi_ad(0) has its shortest bond at 3.74 Å in r²SCAN+rVV10, which has dispersion, against HSE06's 3.96.", "At the charge +2, HSE06 didn't hold a further hole at the defect.", "At the charge -2, r²SCAN+rVV10 didn't hold a further electron at the defect."], "host_values": {"lattice_constants_Å": {"HSE06": [3.52], "r²SCAN+rVV10": [3.538], "rev-vdW-DF2": [3.541]}, "bonds_in_HSE06_Å": {"W–Te": [2.71]}, "band_gap_eV": {"HSE06": 1.53, "screened hybrid": 1.9, "r²SCAN+rVV10": 1.18, "rev-vdW-DF2": 1.1, "r²SCAN+rVV10 with spin–orbit coupling": 0.86, "G₀W₀ from r²SCAN, on HSE06's structure": 1.71}, "valence_band_from_the_vacuum_eV": {"HSE06": -5.0, "screened hybrid": -5.2, "r²SCAN+rVV10": -4.88, "rev-vdW-DF2": -4.9, "r²SCAN+rVV10 with spin–orbit coupling": -4.59}, "static_screening_length_in_r²SCAN+rVV10_Å": 61.4, "carriers_trapped_by_the_perfect_sheet": {"about": "In the same cells and methods, the sheet with no defect was searched for a pair of holes or of electrons that traps itself, from joined atoms and broken bonds, and in HSE06 for a single carrier, from a few distortions. A positive depth means that they are lower trapped than in the band, and a negative one that the state is metastable. No barrier to trapping was calculated, and none of this was checked against a measurement.", "states": [{"carriers": "an electron", "structure_in_HSE06": "No bond is made or broken. The largest moment is 0.49 μB, on W.", "transition": "(0/-1)", "below_the_conduction_band_eV": {"HSE06": -0.28, "screened hybrid": -0.08}}]}, "formation_energy_eV_per_formula_unit": {"HSE06": -0.39, "r²SCAN+rVV10": 0.01, "rev-vdW-DF2": 0.06}}, "formation_energy_when_neutral_eV": {"from solid Bi (R-3m)": {"HSE06": 2.21, "r²SCAN+rVV10": 2.22, "rev-vdW-DF2": 2.39}}, "energy_released_as_the_free_neutral_atom_joins_the_sheet_eV": {"HSE06": 0.08, "r²SCAN+rVV10": 0.33, "rev-vdW-DF2": 0.39}, "charge_with_the_Fermi_level_at_mid_gap": {"HSE06": "0", "screened hybrid": "0", "r²SCAN+rVV10": "0", "rev-vdW-DF2": "0"}, "charges_stable_within_the_gap": {"HSE06": [1, 0], "screened hybrid": [1, 0]}, "charge_transition_levels": [{"transition": "(+1/0)", "from_the_vacuum_eV": {"HSE06": -4.81, "screened hybrid": -4.85, "r²SCAN+rVV10": -4.8, "rev-vdW-DF2": -4.76, "r²SCAN+rVV10 with spin–orbit coupling": -4.71}, "above_the_valence_band_eV": {"HSE06": 0.19, "screened hybrid": 0.35, "r²SCAN+rVV10": 0.07, "rev-vdW-DF2": 0.13, "r²SCAN+rVV10 with spin–orbit coupling": -0.12}, "below_the_conduction_band_eV": {"HSE06": 1.34, "screened hybrid": 1.55, "r²SCAN+rVV10": 1.1, "rev-vdW-DF2": 0.96, "r²SCAN+rVV10 with spin–orbit coupling": 0.98}}, {"transition": "(0/-1)", "from_the_vacuum_eV": {"HSE06": -3.33, "screened hybrid": -3.29, "r²SCAN+rVV10": -3.44, "rev-vdW-DF2": -3.91, "r²SCAN+rVV10 with spin–orbit coupling": -3.45}, "above_the_valence_band_eV": {"HSE06": 1.67, "screened hybrid": 1.91, "r²SCAN+rVV10": 1.44, "rev-vdW-DF2": 0.99, "r²SCAN+rVV10 with spin–orbit coupling": 1.14}, "below_the_conduction_band_eV": {"HSE06": -0.14, "screened hybrid": -0.01, "r²SCAN+rVV10": -0.26, "rev-vdW-DF2": 0.11, "r²SCAN+rVV10 with spin–orbit coupling": -0.28}, "notes_on_the_results": {"caution": ["In HSE06 and the screened hybrid the perfect sheet's own level for trapped electrons is deeper than this one or within 0.2 eV of it, so in this step the defect holds them little better, if at all."]}}], "agreement_of_the_methods": "HSE06, r²SCAN+rVV10 and rev-vdW-DF2 agree on the sign of the formation energy from the elements, and span 0.18 eV, or 8% of the largest. HSE06, screened hybrid, r²SCAN+rVV10 and rev-vdW-DF2 agree on its charge at mid-gap. From the vacuum, the 4 functionals' (+1/0) levels span 0.09 eV, or 6% of HSE06's gap. From the vacuum, the 4 functionals' (0/-1) levels span 0.62 eV, or 41% of HSE06's gap.", "states": [{"charge": 1, "method": "HSE06", "net_spin_μB": 2, "structure": "One Bi lies 2.65 Å beyond the sheet's outer plane of atoms, in line with a site of Te along the normal, with 1 Te at 2.88 Å.", "largest_moments_μB": ["Bi 1.74"], "Bader_charges_e": ["Bi +0.39"], "one_electron_levels_in_the_gap_eV": {"HSE06": ["1.34: up, empty, 41% on Bi, 31% on Te, 28% on W", "0.72 (×2): down, empty, 70% on Bi, 17% on Te, 13% on W"], "r²SCAN+rVV10 with spin–orbit coupling": ["0.05: empty", "0.20: empty"]}, "charge_correction_eV": 0.78, "nearest_atoms": ["Bi 0.00 0.00 4.45", "Te 0.00 -0.01 1.57", "Te -1.77 3.07 1.85", "Te 1.77 3.07 1.85", "Te -3.54 -0.01 1.85", "Te 3.55 -0.01 1.85", "Te -1.77 -3.08 1.85", "Te 1.78 -3.08 1.85"]}, {"charge": 0, "method": "HSE06", "net_spin_μB": 3, "structure": "One Bi lies 3.39 Å beyond the sheet's outer plane of atoms, in a hollow, with 3 Te at 3.96 Å. No covalent bond's length joins the Bi to the sheet.", "largest_moments_μB": ["Bi 2.69", "Te 0.05", "Te 0.05", "Te 0.05"], "Bader_charges_e": ["Bi +0.03"], "one_electron_levels_in_the_gap_eV": {"HSE06": [], "r²SCAN+rVV10 with spin–orbit coupling": ["0.08: filled"]}, "nearest_atoms": ["Bi 0.00 0.00 5.20", "Te 1.76 1.01 1.80", "Te -1.77 1.02 1.80", "Te -0.01 -2.04 1.80", "Te -0.01 4.06 1.80", "Te 3.52 -2.04 1.80", "Te -3.53 -2.04 1.80"], "next_states_found": [{"higher_by_eV": {"HSE06": 0.15}, "net_spin_μB": 1, "structure": "One Bi lies 2.66 Å beyond the sheet's outer plane of atoms, in line with a site of Te along the normal, with 1 Te at 2.81 Å."}]}, {"charge": -1, "method": "HSE06", "net_spin_μB": 0, "structure": "One Bi lies 2.58 Å beyond the sheet's outer plane of atoms, in line with a site of Te along the normal, with 1 Te at 2.73 Å.", "Bader_charges_e": ["Bi -0.28"], "one_electron_levels_in_the_gap_eV": {"HSE06": ["0.93 (×2): filled, 62% on Bi, 21% on Te, 18% on W"], "r²SCAN+rVV10 with spin–orbit coupling": ["0.78 (×2): filled"]}, "charge_correction_eV": 0.76, "nearest_atoms": ["Bi 0.00 0.00 4.36", "Te 0.01 0.00 1.63", "Te -3.48 0.01 1.84", "Te -1.73 -3.03 1.84", "Te -1.74 3.03 1.84", "Te 1.77 3.03 1.84", "Te 1.76 -3.03 1.84", "Te 3.51 0.01 1.84"]}], "lowest_neutral_shapes_of_the_search": [{"method": "r²SCAN+rVV10, roughly, in the small cell", "above_the_lowest_eV": 0.0, "net_spin_μB": 3, "structure": "One Bi lies 3.17 Å beyond the sheet's outer plane of atoms, in a hollow, with 3 Te at 3.77 (×2) and 3.79 Å."}, {"method": "r²SCAN+rVV10, roughly, in the small cell", "above_the_lowest_eV": 0.17, "net_spin_μB": 1, "structure": "One Bi lies 2.65 Å beyond the sheet's outer plane of atoms, in line with a site of Te along the normal, with 1 Te at 2.81 Å."}, {"method": "r²SCAN+rVV10, roughly, in the small cell", "above_the_lowest_eV": 0.42, "net_spin_μB": 1, "structure": "One Bi lies 2.85 Å beyond the sheet's outer plane of atoms, in a hollow, with 3 Te at 3.50 (×2) and 3.54 Å."}], "run_times": ["r²SCAN+rVV10 single point in our DFT code (36 atoms): 15 s on 4 vCPUs (AMD EPYC).", "r²SCAN+rVV10 rough relaxations of the search, up to eight in turn, in our DFT code, 20 runs (37 atoms): 70 to 12,331 s each on 4 vCPUs (AMD EPYC 9755).", "relaxations with a learned potential, and not DFT (37 atoms): 5 s on one shared H100.", "r²SCAN+rVV10 single point in our DFT code, 5 runs (108 to 109 atoms): 45 to 272 s each on 16 vCPUs (AMD EPYC, AMD EPYC 9755).", "r²SCAN+rVV10 relaxation in our DFT code, 12 runs (109 atoms): 136 to 1,693 s each on 16 vCPUs (AMD EPYC 9755, Intel Xeon 6975P-C).", "HSE06 single point in our DFT code (108 atoms): 13 s on one H100.", "HSE06 relaxation in our DFT code, 8 runs (109 atoms): 16 to 37 s each on one H100.", "HSE06 search for a lower electronic state in our DFT code, 3 runs (109 atoms): 37 to 63 s each on one H100.", "r²SCAN+rVV10 search for a lower electronic state in our DFT code, 3 runs (109 atoms): 449 to 1,080 s each on 16 vCPUs (AMD EPYC 9755).", "screened hybrid single point in our DFT code (108 atoms): 33 s on one H200.", "screened hybrid single point with a search for a lower electronic state in our DFT code, 3 runs (109 atoms): 59 to 123 s each on one H100.", "rev-vdW-DF2 single point in our DFT code (108 atoms): 26 s on 16 vCPUs (AMD EPYC).", "rev-vdW-DF2 relaxation with a search for a lower electronic state in our DFT code, 3 runs (109 atoms): 154 to 477 s each on 16 vCPUs (AMD EPYC 9755).", "r²SCAN+rVV10 spin–orbit single point in our DFT code (108 atoms): 17 s on one H200.", "r²SCAN+rVV10 spin–orbit single point with a search for a lower electronic state in our DFT code, 3 runs (109 atoms): 32 to 52 s each on one H100."]}